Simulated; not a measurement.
{"material": "amorphous SiO₂/largely crystalline HfO₂ with an oxide layer of 75% Sr and 25% Ca", "family": "dipole layers between amorphous silica and largely crystalline hafnia", "design": {"dopant": "Sr", "codopant": "Ca", "share": 25}, "added_cations_1e14_per_cm2": {"Ca": 1.81, "Sr": 5.44}, "method": "Learned potentials made this structure. NEP89 quenched the two films, and PET-MAD relaxed them, and then, with every mass set to 25 u, melted the middle of the stack at 5000 K, held it at 3200 K for 4.5 ps, cooled it to 1400 K in 9 ps and then to 100 K, and relaxed it. r²SCAN at 500 eV (PAW, Γ point, dipole correction) then relaxed it for up to 12 steps, towards 0.12 eV/Å. Atoms tagged 0 stayed where the potentials put them, and those tagged 2 moved as one body. The undoped stacks' and crystalline oxides' values were calculated beforehand in the DFT code, with the same PAW files. A threshold shift is the vacuum step of a blank, which is the same stack with a layer of HfO₂, less this stack's.", "check_against_measurements": "This method missed its check: for six elements, differences between mean shifts were 0.32 V off, where 0.25 was allowed and predicting no change gives 0.44. That supports a large change's direction, and not its size. The other quantities are unchecked. No measured shift was compared for Ca. Measured with Sr alone, in other stacks: the most negative of five caps of unknown dose (Kirsch et al., Applied Physics Letters, 2008), whose shifts were 0.25 to 0.6 V in size (Sivasubramani et al., VLSI Symposium 2007).", "limits": "There is no silicon channel, gate metal or fixed charge, and the layer was put at the interface by hand. The potentials have no explicit long-range electrostatics. PET-MAD's energies favour large dipoles more than r²SCAN's do, so it probably exaggerates differences between layers. The slab's free faces can set its gap. The melt's height is fixed by an assumed volume for each oxide, which the added thickness mostly repeats.", "note": "This is one small glass. Its step scatters from glass to glass by 0.6 to 1.2 V, depending on the layer, so only the mean of many is a prediction. A state's shares are as the DFT code divides it among the atoms, and another division would give other shares.", "zero_of_the_shifts": "The blank only adds HfO₂ to HfO₂, which should shift nothing, yet its vacuum step lies 0.26 ± 0.05 V from that of the stack with no layer, for an unknown cause. So the zero of these shifts is unsure by about that much, and those from the blank were mostly more negative than the measured ones.", "threshold_shift_of_all_cells_V": {"mean": -1.085, "standard_error": 0.088, "cells": 127, "mean_from_the_stack_with_no_layer": -0.816}, "r2SCAN": {"vacuum_step_hafnia_less_silica_eV": -0.707, "slab_gap_eV": 3.659, "highest_filled_state_shares": {"O": 0.94, "Si": 0.05, "Hf": 0.0, "Sr": 0.01, "Ca": 0.0}, "lowest_empty_state_shares": {"O": 0.43, "Si": 0.0, "Hf": 0.56, "Sr": 0.0, "Ca": 0.0}, "threshold_shift_V": -1.134, "largest_force_left_eV_per_angstrom": 0.035, "dopants": {"Ca": {"effective_coordination_number": 5.1, "oxygen_bond_angstrom": 2.337, "share_of_its_oxygens_on_Si": 0.5, "share_of_its_oxygens_on_Hf": 0.58}, "Sr": {"effective_coordination_number": 5.36, "oxygen_bond_angstrom": 2.52, "share_of_its_oxygens_on_Si": 0.56, "share_of_its_oxygens_on_Hf": 0.6}}, "Si_O_Si_bridges": 42, "oxygens_on_one_Si": 12, "O_O_bonds": 0}, "structure_from_the_learned_potentials": {"cell_angstrom": [10.5, 10.5, 29.0], "elements": "O Si O Si O O Si Si O Si O Si O O O O Si O O O O Si Si O O O Si O O O O O Si O O O O Si O O O O Si O O Si Si Si O O O Si O O Si O O O O O O Si Si O O O O O Si Si Si Si O Hf O O Hf O O O Hf Hf O O O Hf O Hf O Hf O O Hf O O O O Hf O O O O O Hf Hf O O Hf Hf O O Hf Hf O Hf O O Hf O O O O O O O O Hf O Hf O Hf O O O O O O Hf O O O Hf Hf Hf Sr O Ca O O Sr Sr Sr O Ca O O Sr O Sr O", "tags": "0011100001111100010101111001100101010111011010111111001101100000000000111122222221121211112122221211111121212222222221211112222111221212111121111111111111111111", "positions_angstrom": [[10.264, 2.8, 5.394], [2.263, 7.018, 6.939], [2.258, 4.33, 12.849], [7.46, 0.619, 12.39], [3.286, 7.326, 11.109], [3.798, 2.827, 8.183], [10.419, 5.594, 7.434], [8.931, 3.667, 5.903], [3.517, 6.931, 5.936], [5.823, 7.577, 13.623], [4.855, 1.225, 10.049], [3.882, 2.521, 9.814], [7.816, 4.585, 11.612], [5.133, 9.081, 10.377], [2.628, 7.058, 8.519], [5.298, 7.05, 7.759], [6.586, 6.3, 8.352], [8.625, 10.257, 13.099], [7.691, 7.498, 8.417], [8.769, 6.801, 10.641], [1.378, 5.684, 6.755], [10.025, 4.004, 16.774], [4.003, 8.76, 11.447], [8.972, 2.687, 9.882], [0.508, 0.134, 10.935], [4.754, 1.205, 6.242], [3.985, 2.627, 6.579], [7.118, 0.196, 10.793], [8.881, 3.538, 15.733], [5.816, 10.239, 8.213], [1.142, 0.468, 6.024], [4.6, 8.48, 12.929], [9.658, 3.0, 8.464], [2.926, 9.943, 11.6], [2.437, 2.69, 6.031], [10.304, 3.776, 11.892], [10.167, 6.987, 8.211], [7.378, 6.068, 11.177], [4.358, 3.661, 10.766], [6.102, 0.715, 13.257], [7.506, 3.908, 5.117], [0.997, 8.098, 10.357], [5.807, 10.472, 9.836], [3.308, 9.922, 7.334], [1.73, 1.241, 13.01], [5.055, 7.336, 6.172], [0.39, 9.507, 9.803], [9.045, 7.588, 9.222], [6.379, 5.92, 9.921], [8.219, 2.148, 12.299], [9.332, 9.13, 9.586], [1.028, 4.918, 12.0], [1.452, 8.335, 6.43], [1.031, 9.946, 8.431], [2.095, 6.909, 10.054], [2.459, 1.852, 10.439], [5.306, 8.948, 5.948], [1.529, 5.462, 10.478], [6.411, 8.579, 14.776], [5.923, 6.235, 5.307], [10.247, 4.506, 8.616], [1.723, 9.815, 7.009], [6.281, 4.722, 5.878], [6.855, 5.044, 7.367], [4.933, 3.802, 5.95], [8.547, 2.899, 7.286], [9.44, 5.187, 6.213], [0.447, 2.175, 7.879], [0.943, 2.064, 6.31], [4.836, 10.209, 6.907], [1.918, 0.761, 11.505], [8.822, 3.325, 11.373], [0.749, 2.958, 16.617], [2.556, 6.281, 19.617], [0.669, 6.416, 23.82], [0.663, 8.858, 23.882], [9.418, 2.47, 23.459], [2.414, 6.466, 21.861], [4.164, 6.415, 23.818], [2.415, 1.218, 21.877], [2.414, 7.712, 23.45], [7.441, 2.504, 17.091], [0.388, 0.272, 15.906], [9.415, 9.19, 22.068], [9.196, 3.589, 18.151], [5.917, 2.47, 23.459], [8.001, 7.892, 19.937], [5.942, 0.786, 19.493], [3.346, 5.277, 17.93], [2.583, 1.722, 19.901], [5.912, 6.47, 21.861], [9.879, 8.29, 18.005], [0.668, 5.053, 22.343], [2.415, 3.936, 22.062], [7.666, 8.858, 23.883], [0.666, 3.615, 23.878], [7.641, 10.479, 20.298], [9.415, 7.714, 23.452], [3.995, 0.127, 20.188], [10.067, 7.984, 15.143], [4.233, 9.404, 16.618], [2.337, 0.548, 18.241], [3.932, 7.819, 19.928], [9.023, 2.923, 20.052], [4.165, 10.305, 22.359], [2.326, 7.451, 15.409], [9.418, 6.466, 21.864], [0.707, 7.367, 16.567], [7.667, 10.306, 22.362], [5.917, 3.941, 22.064], [7.667, 1.173, 23.836], [2.416, 2.468, 23.46], [0.665, 10.305, 22.36], [9.419, 3.936, 22.06], [7.669, 5.052, 22.341], [0.669, 1.171, 23.836], [4.164, 8.856, 23.88], [0.527, 1.228, 17.608], [4.167, 1.17, 23.835], [7.275, 2.345, 19.25], [4.104, 5.144, 20.33], [0.55, 10.122, 20.265], [0.685, 2.375, 19.562], [5.917, 9.194, 22.072], [7.669, 3.615, 23.874], [5.916, 1.222, 21.877], [5.915, 7.712, 23.45], [4.149, 1.224, 14.975], [5.671, 0.224, 15.424], [5.981, 0.968, 17.476], [4.165, 5.052, 22.343], [2.414, 9.191, 22.069], [5.983, 6.206, 18.549], [9.416, 1.217, 21.878], [9.22, 0.586, 18.187], [7.664, 6.418, 23.814], [5.691, 9.273, 18.884], [4.954, 4.396, 18.615], [0.809, 5.422, 20.147], [4.316, 2.562, 19.377], [4.165, 3.613, 23.876], [9.322, 9.491, 19.565], [3.565, 9.312, 18.521], [6.036, 7.565, 19.943], [4.096, 2.746, 13.0], [0.595, 6.27, 12.745], [2.828, 6.422, 13.505], [2.135, 7.825, 18.18], [7.513, 1.182, 15.558], [8.661, 9.544, 16.074], [9.998, 1.859, 14.131], [9.541, 8.04, 12.819], [5.057, 6.295, 14.194], [9.315, 6.176, 19.297], [6.922, 7.043, 12.434], [10.477, 5.538, 16.968], [4.586, 6.933, 16.448], [8.015, 4.621, 20.293], [2.451, 10.051, 14.84], [6.023, 3.803, 17.012]]}, "structure_after_r2SCAN": {"cell_angstrom": [10.5, 10.5, 29.0], "elements": "O Si O Si O O Si Si O Si O Si O O O O Si O O O O Si Si O O O Si O O O O O Si O O O O Si O O O O Si O O Si Si Si O O O Si O O Si O O O O O O Si Si O O O O O Si Si Si Si O Hf O O Hf O O O Hf Hf O O O Hf O Hf O Hf O O Hf O O O O Hf O O O O O Hf Hf O O Hf Hf O O Hf Hf O Hf O O Hf O O O O O O O O Hf O Hf O Hf O O O O O O Hf O O O Hf Hf Hf Sr O Ca O O Sr Sr Sr O Ca O O Sr O Sr O", "tags": "0011100001111100010101111001100101010111011010111111001101100000000000111122222221121211112122221211111121212222222221211112222111221212111121111111111111111111", "positions_angstrom": [[10.264, 2.8, 5.394], [2.263, 7.018, 6.939], [2.354, 4.209, 12.782], [7.644, 0.525, 12.283], [3.403, 7.274, 11.05], [3.798, 2.827, 8.183], [10.419, 5.594, 7.434], [8.931, 3.667, 5.903], [3.517, 6.931, 5.936], [6.012, 7.51, 13.511], [4.988, 1.26, 10.076], [3.953, 2.511, 9.795], [7.872, 4.509, 11.593], [5.258, 9.069, 10.349], [2.628, 7.058, 8.519], [5.298, 7.05, 7.759], [6.586, 6.3, 8.352], [8.83, 10.156, 12.921], [7.691, 7.498, 8.417], [8.867, 6.663, 10.558], [1.378, 5.684, 6.755], [10.369, 4.009, 16.434], [4.132, 8.7, 11.399], [8.993, 2.643, 9.867], [0.624, 0.099, 10.946], [4.754, 1.205, 6.242], [3.985, 2.627, 6.579], [7.264, 0.177, 10.682], [9.186, 3.599, 15.416], [5.816, 10.239, 8.213], [1.142, 0.468, 6.024], [4.752, 8.41, 12.867], [9.658, 3.0, 8.464], [3.039, 9.865, 11.558], [2.437, 2.69, 6.031], [10.389, 3.722, 11.835], [10.167, 6.987, 8.211], [7.47, 5.984, 11.117], [4.387, 3.674, 10.735], [6.279, 0.559, 13.137], [7.506, 3.908, 5.117], [1.069, 8.067, 10.38], [5.898, 10.482, 9.821], [3.308, 9.922, 7.334], [1.98, 1.239, 12.927], [5.055, 7.336, 6.172], [0.446, 9.471, 9.822], [9.055, 7.569, 9.213], [6.418, 5.867, 9.904], [8.334, 2.076, 12.273], [9.384, 9.08, 9.652], [1.133, 4.837, 11.962], [1.452, 8.335, 6.43], [1.031, 9.946, 8.431], [2.154, 6.872, 10.056], [2.55, 1.759, 10.316], [5.306, 8.948, 5.948], [1.611, 5.412, 10.444], [6.662, 8.474, 14.641], [5.923, 6.235, 5.307], [10.247, 4.506, 8.616], [1.723, 9.815, 7.009], [6.281, 4.722, 5.878], [6.855, 5.044, 7.367], [4.933, 3.802, 5.95], [8.547, 2.899, 7.286], [9.44, 5.187, 6.213], [0.447, 2.175, 7.879], [0.943, 2.064, 6.31], [4.836, 10.209, 6.907], [2.07, 0.71, 11.436], [8.896, 3.269, 11.361], [1.091, 2.968, 16.218], [2.983, 6.28, 19.334], [1.113, 6.428, 23.518], [1.108, 8.87, 23.579], [9.862, 2.482, 23.156], [2.858, 6.477, 21.559], [4.608, 6.427, 23.516], [2.86, 1.23, 21.575], [2.859, 7.723, 23.148], [7.803, 2.528, 16.791], [0.717, 0.245, 15.685], [9.859, 9.202, 21.766], [9.608, 3.506, 17.818], [6.362, 2.482, 23.157], [8.411, 7.917, 19.67], [6.357, 0.797, 19.226], [3.745, 5.234, 17.664], [2.991, 1.724, 19.606], [6.356, 6.481, 21.558], [10.301, 8.286, 17.79], [1.112, 5.065, 22.041], [2.86, 3.948, 21.76], [8.11, 8.87, 23.581], [1.11, 3.627, 23.575], [8.082, 10.508, 20.005], [9.859, 7.726, 23.149], [4.402, 0.137, 19.901], [10.418, 8.043, 14.956], [4.585, 9.391, 16.378], [2.733, 0.573, 17.936], [4.359, 7.82, 19.639], [9.447, 2.902, 19.743], [4.61, 10.317, 22.057], [2.661, 7.45, 15.185], [9.862, 6.478, 21.562], [1.054, 7.364, 16.345], [8.111, 10.318, 22.059], [6.361, 3.953, 21.762], [8.111, 1.185, 23.534], [2.86, 2.48, 23.157], [1.11, 10.317, 22.058], [9.864, 3.948, 21.758], [8.113, 5.064, 22.038], [1.113, 1.183, 23.534], [4.608, 8.868, 23.577], [0.925, 1.28, 17.318], [4.611, 1.182, 23.532], [7.666, 2.368, 18.946], [4.549, 5.163, 20.038], [1.028, 10.139, 19.973], [1.1, 2.401, 19.262], [6.361, 9.206, 21.77], [8.113, 3.627, 23.572], [6.36, 1.234, 21.575], [6.359, 7.724, 23.148], [4.402, 1.213, 14.879], [5.938, 0.21, 15.261], [6.334, 0.997, 17.223], [4.61, 5.064, 22.04], [2.859, 9.203, 21.766], [6.399, 6.206, 18.264], [9.861, 1.229, 21.576], [9.658, 0.591, 17.963], [8.108, 6.43, 23.512], [6.102, 9.289, 18.607], [5.37, 4.385, 18.339], [1.24, 5.428, 19.854], [4.722, 2.569, 19.117], [4.609, 3.625, 23.573], [9.77, 9.511, 19.326], [3.944, 9.325, 18.274], [6.457, 7.574, 19.653], [4.26, 2.738, 12.981], [0.748, 6.185, 12.73], [3.049, 6.299, 13.367], [2.54, 7.817, 17.913], [7.87, 1.152, 15.315], [8.973, 9.534, 15.933], [10.251, 1.8, 13.95], [9.684, 7.932, 12.724], [5.273, 6.189, 14.028], [9.733, 6.199, 19.049], [7.082, 7.024, 12.319], [10.798, 5.54, 16.684], [4.914, 6.932, 16.262], [8.46, 4.614, 19.979], [2.737, 9.976, 14.609], [6.377, 3.809, 16.694]]}, "run_times": ["melt and quench of 2 cells with the learned potential PET-MAD, 64 runs (160 atoms): 2,532 to 5,174 s each on 4 vCPUs (AMD EPYC, Intel Xeon).", "r²SCAN relaxation, 127 runs (160 atoms): 103 to 1,049 s each on 16 vCPUs (AMD EPYC, Intel Xeon).", "HSE06 single point, 4 runs (160 atoms): 415 to 643 s each on 16 vCPUs (AMD EPYC)."]}